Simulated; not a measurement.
{"film": "amorphous In–Zn oxide (In:Zn = 1:5)", "defect": "an oxygen vacancy", "series": "Oxygen vacancies in amorphous In–Zn oxide (In:Zn = 1:5), from site to site", "method": "Plane-wave PAW DFT in our DFT code, at the one k-point (¼, ¼, ¼) and at the film's own fixed lattice. r²SCAN found the structures, with the middle of a smooth cutoff at 330 eV in the searches and then at 540 eV. HSE06, DD-PBE0 and HISS are single points at those structures, at 510 eV. DD-PBE0 has 1/ε∞ = 0.253 of exact exchange, by the film's calculated ε∞, and HISS is a double range-separated hybrid. An even number of electrons was relaxed without spin, and then tested for a lower magnetic state in r²SCAN, but in the hybrids only at saddles with a narrow gap. \"HSE06, relaxed\" is no single point, but has each structure converged again in HSE06. At each charge DFT relaxed starting structures about the site, and for a full shell that stayed there a learned potential proposed more. The lowest form at the site was taken, which needn't be the lowest in the cell. Where hops were searched, it then settled, step by step, into any lower minimum that it reaches with its electrons kept, either over less than 0.2 eV or, if that minimum is no hop away, by a way no higher than its lowest hop. Values are for the settled form unless they say otherwise. A vacancy lies at that O site of the perfect film which is left over when all O are matched to those by the least movement, so it can move while trapped electrons stay on some of the same metals. An ionised one often settles at another site, and its main level then includes that move. Annealing, which wasn't done, would let an ionised one find lower sites and the glass close up further about it, and so raise its levels. A formation energy has the Fermi level at the conduction edge, counts O from ½O₂ and H from ½H₂ at rest, and has Kumagai and Oba's correction for a charge's images. A level (q/q′) is the Fermi level at which those charges tie. Levels are counted from the same method's conduction edge in the perfect cell, with its atoms at rest, so a negative one is in the gap and a positive one in the band. That edge is at Γ, from a 2×2×2 mesh. Electrons that spread over more than a quarter of the atoms are the band's, and give no value. Atoms' shares and charges, lengths and harmonic wavenumbers are r²SCAN's. A free energy adds the ideal gas and three modes for each atom that comes or goes, and no other change in the film's vibrations or edges. To see whether the glass itself had relaxed, each full shell's form was undone, with any missing O put back in the best of up to 25 holes. A form one hop away wasn't, and may include such a gain. It's the end of one of the lowest few hops, and others may end lower. In, Ga and Zn count as bonded to O within 2.65, 2.35 and 2.5 Å, and to H within 2.45, 2.2 and 2.25. A bond to O is broken or made if it passes that by 0.15 Å on both sides. Coordinates are in Å from the O, the vacant site, the H or the middle of two H.", "film's_making": "The film is modelled by 6 cubic, periodic and stoichiometric cells of 150 atoms, with no surface and no hydrogen of their own. A learned potential cooled each from a melt, at 30 K/ps from 1,900 to 700 K, at no pressure. Most compositions were cooled more slowly, but those like this one then tend to crystallise. 2 more of this film's cells were dropped for beginning to crystallise. r²SCAN relaxed the cells to zero pressure, though a cube keeps a shear stress of about 1 GPa, and aged them: it put a vacancy (neutral, and +2) or a proton at each O, or a hydride beside each metal atom, relaxed, undid that and relaxed again, and kept any form that was over 0.04 eV lower with no O–O or metal–metal bond. A wider search can still find lower ones. A sputtered or ALD film isn't made so, and its structure may differ.", "known_errors": "At 34 sites r²SCAN's search was repeated with twice the effort and another seed. Of their 60 forms, 49 kept their energy within 0.05 eV. Seven came out lower, by up to 0.4 eV (about 30% of r²SCAN's gap), and four higher, by up to 0.75. Forms in five compositions were relaxed again in cells eight times as large, in r²SCAN at the lower cutoff and with no new search. Some bare vacancies then gave their electrons to the band, and fell by 0.4 to 1.5 eV (30% of r²SCAN's gap or more), so the small cell can hold forms that a film wouldn't. They were all three neutral ones whose filled level lay within 0.3 eV of the conduction edge, three of 13 from there to 0.7, and seven of nine at +1 within 0.6, but none of 13 deeper forms. With electrons kept at the defect, 39 levels moved by 0.05 eV (root mean square; 4% of that gap), and 81 formation energies by 0.06, but 20 others, in which more than five atoms move over 0.5 Å, by 0.18 (15%). At the same structures, 16 r²SCAN levels differed in VASP by 0.04 eV, and 40 formation energies by 0.07 (root mean squares; 3 and 5% of the gap). From each method's conduction edge, 29 levels lay on average 0.57 eV higher in r²SCAN than in the RPA with G₀W₀'s edge, and 0.40 higher in HSE06 (19 and 14% of G₀W₀'s gap). DD-PBE0's and HISS's differed from the RPA's by 2 and 5% of it (root mean squares), though their gaps are 17% wider. Where the ionised vacancy barely stays at its site, how far it settles depends on the search. ", "lab_check": "We found no measured thermodynamic level or formation energy of this defect in an amorphous film, so those and their trends with composition are unchecked. In crystalline ZnO, each method makes the vacancy deep, with no stable +1 charge, as is observed. Its filled level's depth there was 32% (1.0 eV) less than its absorption peak's energy in HSE06, which misses our bar of 0.8 eV, and 9 to 11% less in DD-PBE0 and HISS. With no bar set, 53 neutral vacancies' filled levels in amorphous InGaZnO₄ were compared with the mean optical depths of states in two sorts of transistor, which were put down to vacancies only by comparison with DFT. On average HSE06's were 17 and 31% too shallow, DD-PBE0's 36 and 13% too deep, and HISS's within 15%. HSE06's gap of amorphous InGaZnO₄ is 21% under measured ones, and DD-PBE0's and HISS's are 8 to 9% over.", "cell": {"atoms": "In12 Zn60 O78", "side_Å": 12.18, "film's_density_g/cm³": 5.92}, "site": "cell 5, site 98 (Zn4), an O that was chosen at random, apart from its cell's others", "that_O_in_the_perfect_film": {"its_metals_(and_how_many_O_each_has)": "Zn at 1.94 Å (4 O), Zn at 1.96 Å (4 O), Zn at 1.96 Å (4 O), Zn at 2.03 Å (5 O)", "Bader_charge_e": -1.28, "electron's_potential_energy_over_the_mean_at_O_eV": -0.13, "atoms_within_3.5_Å_xyz": "O 0.00 0.00 0.00; Zn -0.67 1.47 1.06; Zn 1.95 -0.12 0.09; Zn -0.49 0.96 -1.64; Zn -0.49 -1.95 0.32; O 1.78 -2.14 0.21; O -0.91 2.67 -0.62; O 2.33 -0.38 -1.97; O -2.02 0.04 -2.35; O -0.39 -2.47 -1.85; Zn -3.05 -0.73 -0.82; O 0.65 2.18 2.34; O -2.50 -2.21 0.35; O -2.41 1.33 1.93; O -0.30 -2.63 2.23"}, "cell's_gap_eV": {"r²SCAN": 1.04, "HSE06": 2.18, "DD-PBE0": 2.9, "HISS": 3.08, "HSE06, relaxed": 2.22}, "calculated_static_permittivity_in_the_correction": 12.1, "charges": [{"charge": "+2", "starting_structures": "28, of which 5 went to another place or bonding", "film's_change": {"furthest_move": "Zn by 1.08 Å", "move_over_0.5_Å": "4 Zn and 3 O", "bonds_broken": "1 In–O and 4 Zn–O", "bonds_made": "6 Zn–O"}, "atoms_within_3.5_Å_xyz": "Zn -0.18 0.77 -1.89; Zn -0.71 1.62 1.10; Zn 2.24 -0.21 -0.10; O 1.30 -1.90 0.22; O -0.63 2.27 -0.68; Zn -0.67 -2.35 0.31; O 1.56 -0.18 -1.95; O -1.94 0.16 -2.37; O -0.55 -2.47 -1.87; O 0.68 2.15 2.31; Zn -3.09 -0.56 -0.95; O -2.39 1.29 1.92; O -0.88 -2.46 2.27; In 1.55 -2.43 -1.92; O -2.72 -2.17 0.22", "formation_energy_eV": {"r²SCAN": 3.54, "HSE06": 3.88, "DD-PBE0": 4.53, "HISS": 5.0, "HSE06, relaxed": 3.92}, "of_which_the_images'_correction_in_r²SCAN_eV": 0.45, "a_lower_form_one_hop_away": {"hop": "the vacancy moves", "barrier_in_r²SCAN_eV": 0.57, "formation_energy_eV": {"r²SCAN": 3.18, "HSE06": 3.48, "DD-PBE0": 4.12, "HISS": 4.52, "HSE06, relaxed": 3.51}}}, {"charge": "+1", "starting_structures": "6, of which 4 gave electrons to the conduction band", "trapped_electrons": {"of_the_highest_filled_level": "Zn with 3 O has 15% (and gains 0.27 e), Zn with 3 O has 14% (and gains 0.23 e), Zn with 3 O has 12% (and gains 0.21 e)", "closest_of_those_metals": "Zn–Zn at 2.69 Å, against 2.76 in the perfect film"}, "film's_change": {"furthest_move": "Zn by 0.45 Å"}, "trapped_electrons'_Kohn–Sham_level_eV": {"r²SCAN": -0.64, "HSE06": -1.3, "DD-PBE0": -1.98, "HISS": -1.91, "HSE06, relaxed": -1.21}, "formation_energy_eV": {"r²SCAN": 4.08, "HSE06": 4.19, "DD-PBE0": 4.53, "HISS": 5.02, "HSE06, relaxed": 4.21}, "of_which_the_images'_correction_in_r²SCAN_eV": 0.14}, {"charge": "0", "starting_structures": "32, of which 2 gave electrons to the conduction band", "trapped_electrons": {"of_the_highest_filled_level": "Zn with 3 O has 13% (and gains 0.40 e), Zn with 3 O has 13% (and gains 0.41 e), Zn with 3 O has 12% (and gains 0.37 e)", "closest_of_those_metals": "Zn–Zn at 2.46 Å, against 2.76 in the perfect film"}, "film's_change": {"furthest_move": "Zn by 0.40 Å"}, "atoms_within_3.5_Å_xyz": "Zn -0.46 1.30 0.94; Zn 1.67 0.06 -0.04; Zn -0.35 0.96 -1.49; Zn -0.50 -2.35 0.32; O 1.61 -2.00 0.21; O -0.89 2.75 -0.64; O -1.90 0.08 -2.28; O 2.30 -0.35 -2.01; O -0.41 -2.51 -1.82; O -2.25 1.26 1.83; Zn -3.01 -0.72 -0.80; O 0.64 2.17 2.34; O -2.49 -2.24 0.36", "trapped_electrons'_Kohn–Sham_level_eV": {"r²SCAN": -0.63, "HSE06": -1.3, "DD-PBE0": -1.99, "HISS": -1.88, "HSE06, relaxed": -1.28}, "formation_energy_eV": {"r²SCAN": 3.72, "HSE06": 3.56, "DD-PBE0": 3.57, "HISS": 4.04, "HSE06, relaxed": 3.55}, "a_lower_form_one_hop_away": {"hop": "the vacancy moves", "barrier_in_r²SCAN_eV": 1.44, "formation_energy_eV": {"r²SCAN": 3.29, "HSE06": 3.07, "DD-PBE0": 3.09, "HISS": 3.47, "HSE06, relaxed": 3.07}}}], "level_(+2/0)_from_the_conduction_edge_eV": {"r²SCAN": 0.09, "HSE06": -0.16, "DD-PBE0": -0.48, "HISS": -0.48, "HSE06, relaxed": -0.18}, "that_level_with_the_lower_forms_one_hop_away_eV": {"r²SCAN": 0.06, "HSE06": -0.2, "DD-PBE0": -0.52, "HISS": -0.52, "HSE06, relaxed": -0.22}, "stable_charge_at_the_conduction_edge,_before_any_hop": {"r²SCAN": "+2", "HSE06": "0", "DD-PBE0": "0", "HISS": "0", "HSE06, relaxed": "0"}, "those_methods_agree_on_it": false, "levels_with_every_charge_at_the_chosen_site_eV": {"(+2/+1)": {"r²SCAN": 0.54, "HSE06": 0.32, "DD-PBE0": 0.0, "HISS": 0.02, "HSE06, relaxed": 0.29}, "(+1/0)": {"r²SCAN": -0.37, "HSE06": -0.63, "DD-PBE0": -0.96, "HISS": -0.98, "HSE06, relaxed": -0.65}}, "correlation_energy_U_there,_the_second_electron's_level_less_the_first's_eV": {"r²SCAN": -0.91, "HSE06": -0.95, "DD-PBE0": -0.96, "HISS": -1.0, "HSE06, relaxed": -0.94}, "notes": ["At charge +2, the film doesn't go back once the defect is undone, but in r²SCAN stays 0.24 eV over where it began."], "note_on_the_runs": "A run of rough relaxations has up to four, with the time of all and the steps of the longest.", "run_times": ["rough r²SCAN relaxations of a search, in our DFT code, 28 runs (149 to 150 atoms): 30 to 415 s each on 8 vCPUs (AMD EPYC).", "relaxations with a learned potential, and not DFT, 2 runs (149 atoms): 6 s each on one shared H100.", "r²SCAN relaxation and single point, in our DFT code, 5 runs (149 to 150 atoms): 106 to 178 s each on 8 vCPUs (AMD EPYC).", "single points in HSE06, DD-PBE0, HISS, with the search for lower states, in our DFT code, 3 runs (149 atoms): 518 to 3,452 s each on 16 vCPUs (AMD EPYC).", "HSE06 relaxation and single point, in our DFT code, 2 runs (149 to 150 atoms): 16 to 20 s each on one H200.", "rough r²SCAN relaxations of a search, in our DFT code, 3 runs (149 atoms): 98 to 213 s each on 4 vCPUs (AMD EPYC).", "HSE06 relaxation and single point, in our DFT code, 2 runs (149 atoms): 335 to 4,791 s each on 16 vCPUs (AMD EPYC, Intel Xeon).", "the molecule O₂ in each method, in our DFT code (2 atoms): 44 s on one H200.", "r²SCAN force constants by finite differences, in our DFT code (150 atoms): 130 s on 8 vCPUs (AMD EPYC).", "single points in HSE06, DD-PBE0, HISS, with the search for lower states, in our DFT code (150 atoms): 31 s on one H200.", "single points in r²SCAN, HSE06, DD-PBE0, HISS, with the search for lower states, in our DFT code (150 atoms): 86 s on one H200.", "single points in HSE06, with the search for lower states, in our DFT code (150 atoms): 28 s on one H200."]}